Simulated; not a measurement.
{"formula": "Ga2AsP", "space_group": "R3m", "property": "quasiparticle band gap", "method": {"name": "G₀W₀ from r²SCAN, without phonons or spin–orbit coupling, but for the values that name the coupling", "program": "dft", "known_error": "In our tests on 44 semiconductors without heavy atoms, none an oxide, G₀W₀ from r²SCAN missed the measured band gap by 0.15 eV on average, and was more often too wide."}, "notes": ["For the gap with spin–orbit coupling, each band edge is moved as the coupling moves it in r²SCAN.", "The DFT code gives the quasiparticle levels, and our own scripts extrapolate them in plane waves and k-points and interpolate them onto a denser mesh of k-points."], "caution": "The crystal's structure or ground state is in some doubt; see the notes after the results.", "structure": {"cell": {"a": 3.93, "c": 19.261}, "sites": [["Ga", "3a", 0, 0, 0], ["Ga", "3a", 0, 0, 0.4952], ["As", "3a", 0, 0, 0.6224], ["P", "3a", 0, 0, 0.1226]], "relaxed_in": "r²SCAN", "starting_structure": "a calculated one from the Materials Project"}, "values": {"band_gap_eV": 2.04, "gap_type": "direct", "valence_top_at": "Γ", "conduction_bottom_at": "Γ", "least_direct_gap_eV": 2.04, "numerical_error_eV": 0.06, "quasiparticle_weight_at_valence_top": 0.78, "quasiparticle_weight_at_conduction_bottom": 0.79, "gap_between_the_same_states_in_r²SCAN_eV": 1.46, "gap_between_the_same_states_with_bare_exchange_eV": 6.8, "band_gap_with_spin_orbit_eV": 1.95, "least_direct_gap_with_spin_orbit_eV": 1.95}, "measured": ["Measured on GaP0.5As0.5 (alloy, F-43m): band gap 2.05 eV.", "Measured on Ga2AsP (alloy, F-43m): band gap 2.0 eV (300 K).", "Measured on GaP0.5As0.5 (alloy, F-43m): smallest direct gap 2.04 eV (polycrystal, 1e+17 carriers per cm³, 300 K, electroreflectance)."], "ground_state": {"method": "r²SCAN", "program": "dft", "energy_above_hull_meV_per_atom": 10, "band_gap_eV": 1.46, "magnetic_order": "none"}, "notes_on_the_results": {"notes": ["On 196 k-points, with the screening and the empty bands cut off at 100 eV, G₀W₀'s gap is an unconverged 1.97 eV. Extrapolating the mesh, from 128 and 196 points, changes that by +0.02 eV. Extrapolating the basis, by runs with harder PAW files and cutoffs of up to 400 eV on a coarser mesh, and by a remainder that is fitted to higher cutoffs in small cells, changes it by +0.04 eV. The numerical error is about ±0.06 eV, mostly from the basis.", "The remaining notes are on the crystal's structure and ground state.", "Another structure of this formula, one from Alexandria in space group I-42d, lies 6 meV per atom below the crystal."]}, "run_times": {"this_property": ["G₀W₀@r²SCAN quasiparticle energies with their ground state, 5 runs (4 atoms): from 6 s (4 k-points, 218 bands, 100 eV screening cutoff) to 33 s (128 k-points, 218 bands, 100 eV screening cutoff) on 4 vCPUs (AMD EPYC), summing to 95 s.", "G₀W₀@r²SCAN quasiparticle energies with their ground state (4 atoms, 196 k-points, 218 bands, 100 eV screening cutoff): 19 s on 16 vCPUs (AMD EPYC).", "r²SCAN single point with band energies (4 atoms, 108 k-points, bands at 41 k-points): 7 s on 4 vCPUs (AMD EPYC).", "r²SCAN+SOC single point with band energies (4 atoms, 108 k-points, with a search for the band edges over many further k-points): 6 s on 16 vCPUs (AMD EPYC).", "Together these used 13 vCPU-minutes."]}}